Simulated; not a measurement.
{"material": "amorphous Si₄₄Al₂₅B₂₃Zn₈ oxide", "family": "silicate glasses and oxynitrides", "design": {"base": "Si", "second": "Al", "second_percent": 25, "third": "B", "third_percent": 23, "fourth": "Zn", "fourth_percent": 8, "nitrogen": 0}, "nominal_atomic_percent": {"Al": 9.33, "B": 8.58, "O": 62.69, "Si": 16.42, "Zn": 2.99}, "method": "One cell of this glass, which learned potentials quenched from the melt and DFT then relaxed. One cell's values scatter about the glass's. Springs kept the hot anions from pairing. So fast a quench leaves more disorder than a real glass has, and the composition may really crystallise or unmix. VASP then calculated the cells in r²SCAN+rVV10 at one k-point, without spin. A cell counts as relaxed if no force is over 0.15 eV/Å. A learned potential proposes how the ions follow a strain or a field, and directions in which it slides are pinned. That can leave one cell's modulus a fifth too high. The moduli are Voigt's averages, an upper bound. Neighbours are counted within 1.32 times the cation's usual distance to its three nearest anions, and their means are over the cations. The mean bond length averages each kind of bond's median. The formation energy is from the elements' crystals and molecules, whose runs had their own cutoff and k-meshes, with no correction. The electrons' responses are plain r²SCAN's. The spectrum is of independent electrons on a finer mesh, with the empty bands raised by HSE06's shift. Tauc's line is fitted where α is 30,000 to 200,000 per cm, and no gap is given where it ends well below the cells' lowest transitions. The index is at 633 nm, from ε∞ in a finite field, with that spectrum's dispersion.", "check_against_measurements": {"summary": "Against measurements on dense films and bulk glasses of oxides and oxynitrides, this method's mean error, and its root-mean-square error in a change, were: density 1% low and 5% (45 cases); Young's modulus 18% low and 21% (29 cases); index 1% high and 3% (34 cases); dielectric constant κ 3% low and 37% (76 cases); Tauc gap 13% low and 23% (31 cases, and 1 with no value). Over amorphous materials of all sorts, they were 1% high and 2% for 50 bond lengths, and 1% high and 13% for 53 coordination numbers. No formation energy or thermal conductivity was compared.", "properties": {"density": {"bar": "met", "least_change_taken_as_resolved": "12%"}, "Young's modulus": {"bar": "missed, with an error in a change of 21% (23% among films), against a bar of 11% and 64% for predicting no change", "least_change_taken_as_resolved": "26%"}, "refractive index": {"bar": "missed, with an error in a change of 4.1% among films, against a bar of 3.5% and 19% for predicting no change", "least_change_taken_as_resolved": "7%"}, "dielectric constant κ": {"bar": "missed, with an error in a change of 37% (45% among films), against a bar of 15% and 90% for predicting no change", "least_change_taken_as_resolved": "57%"}, "Tauc gap": {"bar": "missed, with an error in a change of 23%, against a bar of 9% and 39% for predicting no change", "least_change_taken_as_resolved": "26%"}, "mean bond length": {"bar": "missed, with an error in a change of 2.7% among films, against a bar of 2% and 22% for predicting no change", "least_change_taken_as_resolved": "4%"}, "mean coordination number": {"bar": "missed, with an error in a change of 13% (15% among films), against a bar of 10% and 69% for predicting no change", "least_change_taken_as_resolved": "17%"}}}, "atoms_in_the_cell": {"Al": 9, "B": 9, "O": 62, "Si": 16, "Zn": 3}, "density_g_per_cm3": 2.463, "youngs_modulus_gpa": 55.654, "mean_coordination": 3.838, "mean_bond_length_angstrom": 1.643, "formation_energy_ev_per_atom": -2.787, "static_dielectric_constant": 5.209, "refractive_index": 1.525, "tauc_gap_ev": 5.34, "bulk_modulus_gpa": 42.261, "shear_modulus_gpa": 21.731, "electronic_dielectric_constant": 2.296, "hse06_gap_between_levels_at_gamma_ev": 5.223, "failures": [], "structure_from_the_learned_potential": {"cubic_cell_side_angstrom": 11.063, "positions_angstrom": {"Al": [[10.599, 2.568, 0.065], [5.326, 2.349, 5.664], [1.288, 11.038, 10.4], [2.12, 6.567, 1.315], [2.136, 10.239, 7.739], [10.341, 6.419, 2.142], [7.186, 6.478, 0.86], [5.12, 10.01, 8.601], [5.168, 10.062, 6.107]], "B": [[8.679, 8.692, 1.299], [4.834, 6.356, 2.336], [0.733, 8.481, 5.696], [0.044, 1.174, 7.531], [2.642, 3.432, 5.096], [1.249, 4.676, 0.238], [7.709, 6.794, 6.36], [1.299, 8.459, 3.308], [1.12, 6.886, 7.452]], "O": [[3.303, 0.573, 2.618], [2.317, 9.722, 9.5], [0.449, 7.105, 6.089], [0.361, 6.932, 8.507], [6.949, 3.014, 5.381], [9.722, 7.871, 1.387], [4.63, 6.233, 5.78], [7.527, 3.599, 0.22], [7.41, 2.192, 8.742], [4.67, 8.666, 9.688], [0.997, 7.43, 2.479], [6.356, 4.424, 9.082], [1.555, 10.35, 0.955], [0.456, 2.099, 6.644], [9.409, 2.568, 9.807], [9.034, 6.507, 6.259], [9.742, 0.991, 7.687], [6.288, 9.758, 7.389], [10.837, 9.645, 10.171], [0.85, 3.561, 10.725], [4.999, 0.423, 9.454], [7.07, 6.556, 7.551], [10.789, 0.816, 11.05], [9.678, 2.755, 4.755], [5.034, 2.653, 7.353], [8.598, 5.556, 1.545], [7.189, 6.705, 10.212], [2.525, 5.168, 0.195], [3.761, 2.721, 4.933], [7.033, 7.289, 5.319], [5.609, 6.845, 3.342], [8.889, 10.034, 1.043], [6.276, 10.19, 3.081], [1.194, 9.263, 6.651], [10.842, 4.63, 6.046], [2.41, 9.234, 3.142], [2.578, 1.178, 10.375], [2.297, 7.744, 11.025], [10.205, 6.048, 3.854], [0.952, 0.424, 8.26], [0.466, 5.617, 0.99], [8.57, 0.014, 9.831], [3.509, 6.458, 2.341], [2.61, 4.574, 5.892], [9.839, 3.16, 1.464], [5.545, 5.828, 1.235], [4.092, 5.004, 8.089], [4.402, 3.051, 9.921], [7.365, 8.206, 1.334], [1.39, 3.098, 4.547], [7.921, 1.028, 3.977], [3.79, 10.309, 7.269], [3.95, 9.553, 0.93], [3.689, 3.265, 2.036], [7.802, 3.524, 2.996], [8.648, 4.836, 9.068], [4.875, 1.322, 0.731], [5.605, 1.77, 3.133], [2.46, 6.766, 7.304], [0.49, 8.733, 4.397], [4.801, 8.755, 5.052], [5.608, 0.532, 5.283]], "Si": [[4.155, 1.421, 10.343], [8.439, 3.9, 1.583], [7.349, 5.816, 8.927], [8.753, 1.302, 8.897], [10.316, 6.017, 5.431], [2.759, 10.284, 1.965], [8.101, 2.619, 4.329], [4.942, 3.704, 8.508], [4.295, 1.818, 2.178], [5.457, 7.323, 4.897], [3.48, 5.631, 6.726], [6.396, 0.513, 3.79], [0.031, 3.133, 5.443], [9.734, 10.589, 10.855], [7.902, 3.494, 9.672], [3.346, 8.886, 10.532]], "Zn": [[5.838, 9.41, 1.503], [4.215, 4.308, 0.58], [0.591, 7.966, 10.017]]}}, "structure_relaxed_by_dft": {"cubic_cell_side_angstrom": 11.007, "positions_angstrom": {"Al": [[10.558, 2.551, 0.031], [5.309, 2.349, 5.637], [1.273, 10.968, 10.342], [2.107, 6.506, 1.312], [2.122, 10.185, 7.713], [10.294, 6.38, 2.115], [7.142, 6.44, 0.868], [5.112, 9.923, 8.563], [5.141, 10.02, 6.081]], "B": [[8.632, 8.644, 1.286], [4.8, 6.291, 2.337], [0.704, 8.478, 5.652], [0.053, 1.17, 7.508], [2.645, 3.441, 5.058], [1.253, 4.654, 0.162], [7.671, 6.8, 6.326], [1.269, 8.403, 3.288], [1.11, 6.867, 7.42]], "O": [[3.303, 0.549, 2.647], [2.31, 9.668, 9.458], [0.448, 7.097, 6.052], [0.351, 6.88, 8.475], [6.93, 3.013, 5.382], [9.682, 7.819, 1.325], [4.633, 6.221, 5.765], [7.477, 3.565, 0.216], [7.352, 2.181, 8.66], [4.657, 8.583, 9.644], [0.974, 7.36, 2.471], [6.326, 4.407, 9.034], [1.522, 10.302, 0.97], [0.481, 2.116, 6.649], [9.348, 2.535, 9.736], [8.994, 6.506, 6.229], [9.69, 0.967, 7.622], [6.277, 9.686, 7.343], [10.772, 9.571, 10.11], [0.84, 3.549, 10.576], [5.003, 0.391, 9.422], [7.023, 6.534, 7.507], [10.719, 0.804, 10.969], [9.651, 2.758, 4.745], [4.98, 2.643, 7.317], [8.558, 5.523, 1.532], [7.16, 6.69, 10.17], [2.533, 5.137, 0.158], [3.766, 2.735, 4.885], [7.004, 7.32, 5.287], [5.588, 6.803, 3.322], [8.829, 9.993, 1.045], [6.265, 10.135, 3.069], [1.165, 9.272, 6.596], [10.803, 4.628, 6.051], [2.4, 9.151, 3.131], [2.573, 1.16, 10.342], [2.276, 7.694, 10.989], [10.146, 5.993, 3.827], [0.952, 0.427, 8.257], [0.458, 5.592, 0.927], [8.495, 10.995, 9.759], [3.475, 6.377, 2.359], [2.606, 4.581, 5.86], [9.809, 3.143, 1.437], [5.512, 5.762, 1.231], [4.062, 5.002, 8.074], [4.396, 3.021, 9.887], [7.319, 8.158, 1.35], [1.39, 3.098, 4.519], [7.907, 1.024, 3.976], [3.779, 10.245, 7.249], [3.923, 9.504, 0.926], [3.636, 3.241, 2.026], [7.77, 3.506, 2.987], [8.616, 4.82, 9.018], [4.866, 1.296, 0.752], [5.595, 1.775, 3.126], [2.455, 6.783, 7.262], [0.437, 8.717, 4.351], [4.75, 8.741, 5.0], [5.592, 0.541, 5.273]], "Si": [[4.15, 1.391, 10.305], [8.402, 3.869, 1.569], [7.314, 5.804, 8.883], [8.684, 1.274, 8.82], [10.267, 6.001, 5.407], [2.735, 10.22, 1.971], [8.079, 2.615, 4.326], [4.905, 3.692, 8.474], [4.27, 1.805, 2.192], [5.431, 7.318, 4.864], [3.468, 5.637, 6.703], [6.381, 0.513, 3.782], [0.05, 3.136, 5.442], [9.669, 10.521, 10.783], [7.857, 3.472, 9.608], [3.324, 8.819, 10.479]], "Zn": [[5.8, 9.377, 1.487], [4.213, 4.271, 0.57], [0.507, 7.849, 10.044]]}}, "run_times": ["melt and quench on the learned potential PET-MAD-S 1.6 (with VASP's single points, to correct its pressure), 6 runs (99 to 102 atoms): 5,423 to 7,865 s each on 4 vCPUs (AMD EPYC).", "r²SCAN+rVV10 relaxation in VASP, 6 runs (99 to 102 atoms): 409 to 2,547 s each on 16 vCPUs (AMD EPYC, Intel Xeon).", "r²SCAN response to a field in VASP, 4 runs (99 to 102 atoms): 625 to 1,656 s each on 16 vCPUs (AMD EPYC, Intel Xeon).", "r²SCAN response to a field in VASP (again, by damped steps, as the Born charges had missed their sum rule), 2 runs (99 to 102 atoms): 1,829 to 2,831 s each on 16 vCPUs (AMD EPYC).", "r²SCAN+rVV10 force constants in VASP, 4 runs (99 to 102 atoms): 774 to 1,216 s each on 16 vCPUs (AMD EPYC, Intel Xeon).", "r²SCAN+rVV10 elastic constants in VASP, 6 runs (99 to 102 atoms): 857 to 2,034 s each on 16 vCPUs (AMD EPYC, Intel Xeon).", "HSE06 levels in VASP, 4 runs (99 to 102 atoms): 92 to 166 s each on 16 vCPUs (AMD EPYC, Intel Xeon).", "r²SCAN optical spectrum in VASP, 4 runs (99 to 102 atoms): 375 to 897 s each on 16 vCPUs (AMD EPYC)."]}